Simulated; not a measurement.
{"title": "The residual resistivity of WSi2 (C11b) with C on sites of Si, 12.2 for each 100 of all its sites, which is 18% of its Si sites", "composition, at.%": {"W": 33.3, "Si": 54.5, "C": 12.2}, "the perfect crystal": "WSi2 (C11b), I4/mmm (139)", "series": ["The residual resistivity of WSi2 (C11b) with C on sites of Si", "The residual resistivity of WSi2 (C11b) with defects, about 12 for each 100 of all the crystal's sites", "The residual resistivity of silicides with C on sites of Si, about 12 for each 100 of all the crystal's sites"], "method": "The Kubo–Greenwood formula, summed by our own script on the levels and velocities of plane-wave PAW DFT in VASP 6.6.1, in r²SCAN, PBEsol and LDA, all on structures that PBEsol relaxed at 520 eV on 2×2×2 k-points. Each method has one self-consistent run on each cell, on 8 other inequivalent k-points, at 400 eV, with a Gaussian smearing of 0.1 eV and the PBE PAW datasets C, Si and W. The runs have no spin, and no moments were tried. A periodic cell conducts perfectly by itself, so each one's conductivity, as a mean over directions, was summed with an added scattering rate η of 0.1 to 0.5 eV (a Lorentzian's half width), and fitted to 1/(ρ + aη) + cη. The result is the cells' mean ρ, and the extrapolation is our own. The atoms are at rest, so it leaves out phonons, as well as grain boundaries, surfaces, spin–orbit coupling and localisation beyond the cell.", "structures found by": "Three supercells of different shapes each had 63 W and 126 Si sites. In each, 23 random Si atoms were replaced by C. Each cell was shaken and relaxed on the learned potential PET-MAD, and PBEsol then relaxed its atoms and its cell. The disorder is frozen in, and wasn't annealed. We didn't calculate whether the crystal would hold so much, or would hold it in this form, so a real film may instead have other defects, clusters or a second phase.", "our tests": "We compared about 680 of our results with about 3 defects for each 100 sites, in PBEsol, with the dilute limit by another method and program, which they needn't match exactly. In hosts with ample carriers, about 530 defects with no spin gave a median of 0.99 times that limit, with four fifths between 0.78 and 1.22 times, and all between 0.3 and 2.5. Another 70 weak scatterers, whose limit is under 5 µΩ·cm, gave 0.8 to 2.3 times, and 34 that were run with spin 0.2 to 1.9. In semimetals and other hosts with few carriers, 46 gave 0.1 to 3.3 times. That leaves out the cases that we call unresolved and ten whose guests lay in another place, and no larger amount was compared. The functionals share these errors, so their spread is no bound on them.", "lab check": "This method narrowly passed its lab check on crystals. r²SCAN (or PBEsol, for three with moments) was off by a factor of 1.32 on average, where our limit for passing is 1.35, against the measured residual resistivities of 21 crystals with 2 to 26% of vacancies or solutes. It gave 0.6 to 1.3 times the measured value, but 3.5 times for one nitride whose perfect crystal is unstable. It put in the right order all ten pairs that differ only in amount, and whose measured values differ by over 20%. None had interstitials or exchanged atoms, and none was of NiAl, TiN, Ru, Mo, Rh or Ir.", "doubts": ["Some of these results are doubtful; see the notes after them."], "results": {"r²SCAN": {"the residual resistivity, in µΩ·cm": 179, "the same from each cell alone, µΩ·cm": [172, 188, 178], "the same from η of 0.2 to 0.6 eV, µΩ·cm": 198, "the same for the perfect crystal, which should give zero, µΩ·cm": 1.3, "states at the Fermi level, per eV and atom": 0.27, "the perfect crystal's states there": 0.069}, "PBEsol": {"the residual resistivity, in µΩ·cm": 165, "the same from each cell alone, µΩ·cm": [156, 172, 168], "the same from η of 0.2 to 0.6 eV, µΩ·cm": 181, "the same for the perfect crystal, which should give zero, µΩ·cm": 1.2, "states at the Fermi level, per eV and atom": 0.3, "the perfect crystal's states there": 0.073}, "LDA": {"the residual resistivity, in µΩ·cm": 164, "the same from each cell alone, µΩ·cm": [154, 170, 168], "the same from η of 0.2 to 0.6 eV, µΩ·cm": 179, "the same for the perfect crystal, which should give zero, µΩ·cm": 1.2, "states at the Fermi level, per eV and atom": 0.31, "the perfect crystal's states there": 0.074}}, "the methods' range, as % of their mean": 9, "the resistivity over the number of defects for each 100 of all the sites, µΩ·cm": {"r²SCAN": 15, "PBEsol": 14, "LDA": 13}, "each element's rough share of the states at the Fermi level within the atoms' spheres, in r²SCAN, %": {"W": 82, "Si": 12, "C": 5}, "the relaxed cells, in PBEsol": {"density, g/cm³": 9.97, "the perfect crystal's density, g/cm³": 9.95, "swelling over the perfect crystal with as many sites, % by volume (unsure by 0.5 points or more)": -2.6, "the largest principal strain of any cell against the perfect crystal, at equal volumes, % (unsure by up to 2 points)": 3.8, "rms move of the atoms from their sites, Å": 0.41, "shortest and typical distance from an atom of the first element to the nearest of the second, Å": {"C–C": [1.39, 3.05], "C–W": [2.06, 2.18], "C–Si": [1.87, 2.04], "W–W": [2.9, 3.04], "W–Si": [2.41, 2.55], "Si–Si": [2.3, 2.53]}}, "the first cell": {"vectors, Å": [[-10.88, 4.684, 3.997], [6.24, 9.359, 8.068], [1.522, 7.775, -12.041]], "atoms, Å": [["C", 1.48, 7.82, -8.62], ["C", -1.59, 10.89, -8.11], ["C", -2.1, 4.64, -1.63], ["C", -1.42, 4.69, -0.41], ["C", 1.56, 4.74, 0.35], ["C", -3.18, 9.3, -3.62], ["C", 1.64, 7.9, 0.75], ["C", 3.15, 12.45, -3.28], ["C", -6.25, 15.6, -4.72], ["C", 0.02, 9.4, 4.13], ["C", 3.18, 15.53, -3.49], ["C", 3.14, 9.38, 3.54], ["C", 4.63, 10.94, -0.07], ["C", -4.73, 17.11, 0.81], ["C", -1.61, 14.07, 0.87], ["C", 0.04, 12.42, 3.74], ["C", 1.59, 14.05, -0.4], ["C", -1.57, 7.8, -8.58], ["C", -0.02, 3.08, -3.99], ["C", -4.63, 14.04, 7.63], ["C", -1.57, 14.05, 7.73], ["C", -4.66, 10.9, -8.51], ["C", -3.15, 18.78, 3.46], ["Si", 1.5, 7.79, -6.53], ["Si", -2.07, 3.5, 2.08], ["Si", -0.06, 6.19, -5.3], ["Si", -0.07, 6.24, -2.62], ["Si", 0.21, 3.27, 2.71], ["Si", 1.52, 10.9, -6.62], ["Si", 1.11, 4.32, -1.56], ["Si", -6.28, 12.44, -5.31], ["Si", -6.22, 12.43, -2.62], ["Si", -6.19, 6.23, 2.74], ["Si", -6.31, 6.34, 5.43], ["Si", -4.58, 7.83, -1.32], ["Si", -4.65, 7.76, 1.4], ["Si", -2.83, 9.66, -5.56], ["Si", -3.04, 12.44, -5.34], ["Si", -3.11, 12.47, -2.63], ["Si", -3.0, 6.17, 2.68], ["Si", -1.56, 14.04, -6.63], ["Si", -1.65, 7.87, -1.34], ["Si", -1.52, 7.75, 1.38], ["Si", -0.09, 9.45, -5.33], ["Si", 0.0, 9.37, -2.66], ["Si", -0.12, 12.37, -5.32], ["Si", 0.09, 12.55, -2.62], ["Si", 0.08, 6.05, 2.65], ["Si", 1.53, 14.03, -6.59], ["Si", 1.54, 7.77, -1.4], ["Si", 3.08, 9.32, -5.31], ["Si", 3.16, 9.39, -2.63], ["Si", 3.11, 12.46, -5.41], ["Si", 3.03, 6.27, 2.68], ["Si", 4.67, 14.05, -6.61], ["Si", -7.81, 10.86, -1.3], ["Si", -7.82, 10.86, 1.37], ["Si", -6.22, 15.54, -2.62], ["Si", -6.22, 9.38, 2.72], ["Si", -6.28, 9.36, 5.41], ["Si", -4.57, 10.8, -1.31], ["Si", -4.65, 10.93, 1.37], ["Si", -4.63, 7.83, 6.71], ["Si", -3.1, 15.6, -2.67], ["Si", -3.05, 9.38, 2.71], ["Si", -3.06, 9.4, 5.39], ["Si", -1.63, 10.85, -1.31], ["Si", -1.4, 10.96, 1.41], ["Si", -1.45, 7.89, 6.73], ["Si", 0.1, 15.51, -2.58], ["Si", 0.59, 8.82, 2.24], ["Si", 1.59, 10.97, -1.37], ["Si", 1.44, 11.02, 1.42], ["Si", 1.3, 8.06, 6.56], ["Si", 3.16, 9.42, 5.57], ["Si", 4.59, 11.88, -1.84], ["Si", 6.2, 15.58, -5.27], ["Si", 6.28, 15.56, -2.55], ["Si", -6.23, 12.49, 2.67], ["Si", -6.22, 12.61, 5.43], ["Si", -4.64, 13.99, -1.32], ["Si", -4.72, 14.08, 1.36], ["Si", -4.66, 17.13, -1.41], ["Si", -4.65, 10.96, 6.71], ["Si", -3.1, 18.71, -2.61], ["Si", -3.06, 12.5, 2.65], ["Si", -3.16, 12.65, 5.44], ["Si", -1.55, 14.04, -1.36], ["Si", -1.51, 17.14, -1.28], ["Si", -1.63, 17.22, 1.43], ["Si", -1.44, 10.82, 6.72], ["Si", 0.08, 18.74, -2.55], ["Si", -0.37, 12.76, 5.66], ["Si", 1.36, 13.86, 1.61], ["Si", 1.63, 17.09, -1.26], ["Si", 1.57, 17.16, 1.46], ["Si", 1.48, 10.91, 6.71], ["Si", 3.16, 18.75, -2.54], ["Si", 3.18, 12.37, 2.69], ["Si", 3.11, 12.46, 5.43], ["Si", 4.57, 14.23, -1.34], ["Si", 4.74, 13.92, 1.48], ["Si", -1.6, 7.77, -6.53], ["Si", 4.81, 11.05, 6.77], ["Si", -0.09, 8.96, -10.52], ["Si", 5.39, 11.05, 1.74], ["Si", -4.62, 14.06, 9.6], ["Si", -3.09, 15.58, 2.62], ["Si", -3.04, 15.45, 5.45], ["Si", -1.56, 20.23, -1.24], ["Si", -7.98, 10.85, -6.6], ["Si", -7.57, 4.5, 1.61], ["Si", -0.08, 15.59, 2.7], ["Si", -0.08, 15.57, 5.43], ["Si", -4.71, 10.93, -6.5], ["Si", -4.74, 4.67, -1.33], ["Si", -4.63, 4.55, 1.44], ["Si", -3.17, 6.16, -5.32], ["Si", -3.14, 6.19, -2.63], ["Si", -9.49, 9.21, -2.53], ["Si", -9.39, 6.31, 2.74], ["Si", -7.84, 13.98, -6.56], ["Si", -7.81, 7.75, -1.31], ["Si", -7.78, 7.79, 1.42], ["Si", -6.27, 9.34, -5.31], ["Si", -6.25, 9.32, -2.62], ["W", -3.11, 21.81, 0.03], ["W", -3.08, 3.16, -0.11], ["W", -1.6, 4.65, -3.96], ["W", -0.05, 6.3, -8.0], ["W", -0.01, 3.13, 0.24], ["W", 1.46, 4.58, -3.98], ["W", -6.24, 12.43, -7.94], ["W", -6.26, 6.21, 0.05], ["W", -4.72, 7.77, -3.97], ["W", -3.07, 9.33, -8.02], ["W", -3.16, 12.39, -7.99], ["W", -3.05, 6.15, -0.04], ["W", -1.65, 7.81, -3.95], ["W", -0.05, 9.33, -7.98], ["W", -0.05, 12.45, -7.88], ["W", 0.09, 6.25, 0.01], ["W", 1.5, 7.77, -3.98], ["W", 3.05, 9.29, -7.97], ["W", 3.16, 12.42, -7.91], ["W", 3.07, 6.28, 0.11], ["W", -7.92, 10.89, -3.98], ["W", -7.86, 7.89, 4.0], ["W", -6.25, 9.33, 0.05], ["W", -4.67, 10.85, -3.94], ["W", -4.63, 7.79, 4.06], ["W", -3.09, 9.34, 0.16], ["W", -1.58, 10.91, -3.86], ["W", -1.45, 7.86, 4.05], ["W", 0.04, 9.33, -0.06], ["W", 1.61, 10.96, -3.97], ["W", 1.64, 7.83, 4.18], ["W", 3.07, 9.35, -0.09], ["W", -6.21, 15.62, -0.06], ["W", 4.67, 7.9, 4.04], ["W", -6.23, 12.44, -0.01], ["W", -4.73, 14.05, -4.01], ["W", -6.22, 9.37, 8.03], ["W", -4.65, 10.96, 4.05], ["W", -3.05, 12.54, 0.07], ["W", -1.55, 14.06, -4.0], ["W", -1.54, 17.17, -3.93], ["W", -1.46, 10.96, 4.06], ["W", 0.02, 12.55, -0.07], ["W", 1.72, 14.03, -3.98], ["W", 1.6, 17.14, -3.8], ["W", 1.59, 10.82, 4.02], ["W", 3.07, 12.49, 0.15], ["W", 4.69, 13.97, -3.96], ["W", 4.59, 17.06, -3.98], ["W", 4.74, 10.94, 4.14], ["W", -4.62, 17.26, 3.94], ["W", -4.72, 14.1, 3.93], ["W", -3.12, 15.61, 0.04], ["W", -3.12, 12.53, 8.08], ["W", -1.55, 14.03, 3.95], ["W", -0.02, 15.54, 0.11], ["W", -0.03, 12.51, 8.05], ["W", 1.5, 13.93, 4.12], ["W", 3.08, 15.52, 0.19], ["W", -3.19, 18.64, -0.02], ["W", -3.09, 15.55, 8.11], ["W", -1.63, 17.21, 4.07], ["W", 0.07, 18.75, 0.08]]}, "notes_on_the_results": {"doubts": ["The perfect crystal has few or slow carriers, which so few k-points sample poorly, so with few or weak defects the value may be off severalfold.", "In the relaxation up to 14% of a cell's atoms on sites moved by over 0.6 Å, so the lattice has partly rebuilt itself, and the name says only how it began.", "A cell changed its shape by 4%, which a film's surroundings might not allow.", "Up to 6 of a cell's light atoms ended within 1.6 Å of another, and so are bonded to each other."]}, "run_times": ["relaxations with the learned potential PET-MAD, and not DFT, 4 runs (189 atoms): 39 to 109 s each on 4 vCPUs (AMD EPYC).", "PBEsol relaxation, in VASP, 7 runs (189 atoms): 356 to 3,789 s each on 32 vCPUs (AMD EPYC, Intel Xeon).", "r²SCAN single point with optical matrix elements, in VASP, 6 runs (189 atoms): 620 to 1,616 s each on 32 vCPUs (AMD EPYC, Intel Xeon).", "PBEsol single point with optical matrix elements, in VASP, 6 runs (189 atoms): 425 to 1,229 s each on 32 vCPUs (AMD EPYC, Intel Xeon).", "LDA single point with optical matrix elements, in VASP, 6 runs (189 atoms): 498 to 1,918 s each on 32 vCPUs (AMD EPYC, Intel Xeon)."]}